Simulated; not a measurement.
{"formula": "Ba2Sr2PdAu2", "space_group": "C2/m", "property": "electric field gradients and quadrupole couplings", "method": {"name": "r²SCAN", "program": "our DFT code", "known_error": "These runs use's own PAW data, which differ from the ground state's."}, "notes": ["The gradients are for atoms at rest. Vzz is the tensor's principal value of largest size. A coupling is the size of eQVzz/h, for the isotope's tabulated quadrupole moment Q (Stone, IAEA, INDC(NDS)-0833, 2021).", "Spin–orbit coupling is left out, which can move the gradients at and beside Au. In our tests it moved some heavy elements' by next to nothing, and Bi's in Bi₂Se₃ by over half."], "caution": "Some of these results are doubtful; see the notes after them.", "values": {"sites": {"Ba": {"Vzz_1e21_V_per_m2": 5.06, "asymmetry": 0.07, "isotope": "137Ba", "quadrupole_coupling_size_MHz": 28.9, "highest_NQR_line_MHz": 14.5}, "Sr": {"Vzz_1e21_V_per_m2": -4.96, "asymmetry": 0.32, "isotope": "87Sr", "quadrupole_coupling_size_MHz": 36.5, "highest_NQR_line_MHz": 6.04}, "Pd": {"Vzz_1e21_V_per_m2": -2.79, "asymmetry": 0.6, "isotope": "105Pd", "quadrupole_coupling_size_MHz": 44.5, "highest_NQR_line_MHz": 12.6}, "Au": {"Vzz_1e21_V_per_m2": -8.66, "asymmetry": 0.05, "Vzz_axis": "towards a neighbouring Au", "isotope": "197Au", "quadrupole_coupling_size_MHz": 115, "highest_NQR_line_MHz": 57.3}}}, "structure": {"cell": {"a": 15.399, "b": 4.363, "c": 8.557, "beta": 117.38}, "sites": [["Ba", "4i", 0.4639, 0, 0.23], ["Sr", "4i", 0.2147, 0, 0.2791], ["Pd", "2a", 0, 0, 0], ["Au", "4i", 0.1133, 0, 0.5424]], "relaxed_in": "r²SCAN", "starting_structure": "a calculated one from the Alexandria database"}, "ground_state": {"method": "r²SCAN", "program": "our DFT code", "energy_above_hull_meV_per_atom": 58, "magnetic_order": "none"}, "notes_on_the_results": {"notes": ["By Löwdin's projections in our DFT code, Au's d orbitals hold 9.72 electrons, and dxy + dx²−y² − (dxz + dyz)/2 − dz² is +0.01, with z along the axis of Vzz. These counts move charge from anions to cations, so they compare only between sites with like neighbours, and to about 0.03 electron. A positive imbalance makes Vzz more positive, but uneven p orbitals, which aren't counted, often outweigh it.", "The gradient at Pd is what is left of large parts that cancel. In our repeats of gradients over 0.3 × 10²¹ V/m² that passed our other checks, our DFT code's and VASP's sizes differed by over a quarter at 3 of 36 sites of Pd.", "The gradient at Au is less sure than the known error says. Those of linear gold(I) were 11 to 38% too small, and those of square-planar gold(III) up to 1.9 mm/s off, most of all where the measured one is near zero.", "At Ba, Sr and Pd, a coarser mesh of k-points may change the gradient by up to a quarter, or by 0.04 × 10²¹ V/m² where it is small."]}, "run_times": {"this_property": ["Our DFT code, r²SCAN single point with electric field gradients (7 atoms, 1,600 k-points): 55 s on 16 vCPUs (Intel Xeon).", "Our DFT code, r²SCAN single point with electric field gradients on a coarser k-mesh as a check (7 atoms, 864 k-points): 2.8 min on 4 vCPUs (Intel Xeon).", "Our DFT code, r²SCAN single point (7 atoms, 384 k-points): 17 s on 16 vCPUs (AMD EPYC).", "Together these used 30 vCPU-minutes."]}}